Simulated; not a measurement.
{"formula": "YPSe2S2", "space_group": "P-1", "property": "large polarons", "method": {"name": "r²SCAN+rVV10, by Fröhlich's model and Feynman's solution of it, from the band masses, the Born charges and the vibrations at Γ, with the response to a field in r²SCAN", "program": "dft", "known_error": "In our tests on six simple semiconductors and halides, the electrons' coupling lay within 20% of the value that follows from measurements in five (listed by Devreese, arXiv:cond-mat/0004497) and was half of it in CuCl (whose measured phonon we took from memory), and holes, edges of d or f bands and compounds of Pb, Bi or Po weren't tested."}, "notes": ["Spin–orbit coupling is left out. Where an edge is made of the levels of Se, other than s levels, it can change that carrier's mass severalfold, and the other values change with the mass.", "Masses are in electron masses, at the polar phonons' energy from each band edge, and α is the Fröhlich coupling. The model leaves out short-range forces, which can trap a carrier whatever its α.", "Here k is in the reciprocal vectors of the cell that is given.", "The remaining notes are on the crystal's structure and ground state.", "The gap in r²SCAN+rVV10 is typically 20 to 30% too narrow, by our tests."], "caution": "The crystal's structure or ground state is in some doubt; see the notes after the results.", "structure": {"cell": {"a": 6.529, "b": 6.708, "c": 7.061, "alpha": 87.33, "beta": 88.65, "gamma": 82.36}, "sites": [["Y", "2i", 0.2104, 0.2001, 0.0619], ["P", "2i", 0.3, 0.7634, 0.7973], ["Se", "2i", 0.1113, 0.5172, 0.7576], ["Se", "2i", 0.4324, 0.26, 0.3892], ["S", "2i", 0.0848, 0.0139, 0.7453], ["S", "2i", 0.3862, 0.7753, 0.0767]], "relaxed_in": "r²SCAN+rVV10", "starting_structure": "a calculated one from the Open Quantum Materials Database"}, "values": {"electron_frohlich_coupling": 1.19, "electron_polaron_binding_meV": 37, "electron_polaron_mass_m_e": 1.1, "hole_frohlich_coupling": 1.52, "hole_polaron_binding_meV": 48, "hole_polaron_mass_m_e": 2.3, "mean_longitudinal_polar_phonon_meV": 31}, "ground_state": {"method": "r²SCAN+rVV10", "program": "dft", "energy_above_hull_meV_per_atom": 13, "magnetic_order": "none"}, "notes_on_the_results": {"notes": ["ε∞ is 5.45 and ε₀ is 8.19, and 1/ε∞ − 1/ε₀, as a mean over directions, is 0.0590. The longitudinal polar modes that screen most lie between 20 and 66 meV. One mean stands for them only roughly.", "Electrons, at a point near k = (0.1, 0.01, 0.28): the conductivity mass is 0.83, and α uses ⟨√m⟩² = 0.89. Summed over the polar modes, α is 1.19, and with a mean phonon of 31 meV the length √(ħ/2mω) is 11.8 Å. The polaron is bound by 36.9 meV, and its mass is 1.1. With the band's anisotropy, the coupling adds to the polaron's mass, to first order, as α = 1.37 would in a round band. By direction and band, the masses run from about 0.51 to 2.6 or more, so one mass stands for them only roughly.", "Holes, at a point near k = (−0.46, 0.01, 0.21): the conductivity mass is 1.7, and α uses ⟨√m⟩² = 1.4. Summed over the polar modes, α is 1.52, and with a mean phonon of 31 meV the length √(ħ/2mω) is 9.3 Å. The polaron is bound by 47.7 meV, and its mass is 2.3. At 0.27 Å⁻¹ from this edge the band is still within 0.05 eV of it, where even the heaviest fitted mass would put it 0.14 eV away. So the band is flatter along that way than the model takes it to be, or has another valley there, and these carriers' values are rough.", "Each band within 0.12 eV of an edge is calculated out to 0.4 Å⁻¹ from it, and interpolated smoothly between the calculated directions. The conductivity mass is from the carriers' mean squared speed in those bands, by Boltzmann's weights. Their kT is set to two fifths of the phonons' energy, so that a parabolic band's current would be carried at that energy.", "For the coupling and the range of masses, a band is taken as a parabola in each direction, which understates α and the polaron's mass where it flattens further out. Where it doesn't reach the phonons' energy, the parabola is fitted where it comes nearest to that, and is rough. In the coupling, a split-off band counts by its Boltzmann factor at 300 K, or is left out if it's over 0.04 eV away and flat in some direction. A polaron's mass is the conductivity mass times the factor that Feynman's whole solution gives for the ellipsoid that best fits its band.", "The remaining notes are on the crystal's structure and ground state.", "Another structure of this formula, one from OQMD in space group P-1 too but with its atoms arranged differently, lies 8 meV per atom below the crystal."]}, "run_times": {"this_property": ["r²SCAN+rVV10 finite-difference Γ-point phonons with their ground state (12 atoms, 48 k-points): 4.3 min on 16 vCPUs (Intel Xeon).", "r²SCAN DFPT permittivity and Born charges with their ground state (12 atoms, 48 k-points, further k-points of its own for the field's response): 72 s on 16 vCPUs (Intel Xeon).", "r²SCAN+rVV10 single point with band energies, 2 runs (12 atoms, 36 k-points, bands at 393 k-points): 24 to 42 s each on 16 vCPUs.", "r²SCAN+rVV10 single point with band energies, 4 runs (12 atoms, 36 k-points): from 10 s (bands at 1 k-point) to 18 s (bands at 15 k-points) on 4 vCPUs (Intel Xeon), summing to 55 s.", "r²SCAN+rVV10 single point with band energies, 3 runs (12 atoms, 36 k-points, bands at 15 k-points): 18 to 25 s each on 4 vCPUs (Intel Xeon), summing to 64 s.", "Together these used 1.9 vCPU-hours."]}}